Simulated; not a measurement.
{"material": "PdZn", "space_group": "P4/mmm (123)", "method": "Plane-wave PAW DFT in our DFT code, on a perfect, fully ordered crystal, which may really be disordered, or stable only at another pressure or temperature. The main method, r²SCAN, relaxed it at 0 K within its space group, and searched its primitive cell for a lower electronic or magnetic state. Its Fermi surface is in r²SCAN, PBEsol, LAK (the meta-GGA of Lebeda, Aschebrock and Kümmel), HSE06 and r²SCAN with spin–orbit coupling, all from that structure and any moments, with no further search. Spin–orbit coupling is left out unless it's named. The interpolated bands were cut into sheets at a row of energies, for a thermal mean at 295 K, and Chambers's formula was summed over the electrons' semiclassical orbits on them, without magnetic breakdown. Except in any section on phonons, the scattering isn't calculated. Every state is assumed to have either the same mean free path λ or the same relaxation time, whose size then cancels from the weak-field Hall coefficient.", "definitions": "The Hall tensor R is that of E = (R B) × J, and is negative for electrons. Its mean is a third of its trace. The Hall density is 1/|eR|, from that mean, and counts the carriers only for a single round pocket. ρλ is the resistivity times an equal path, and its mean is that of the mean conductivity. The Hall mobility is the size of the mean R over the mean resistivity, so in an anisotropic metal it mixes directions. It's left out where the anisotropy is extreme, or puts it above the mobility for every choice of axes. The ballistic conductance is per area of the named plane. x lies along a, y in the plane of a and b, and z at right angles to both.", "tests": "Our tests, as shares of a Hall tensor's largest component (or of 0.5e-10 m³/C, if that is more), for assumed scattering: in the main method, finer meshes and sheets moved about 4,000 metals' tensors at 0 K by a median 0.3%, about one in 100 by over 10%, and the worst by 56%. Our own sum over the triangles stands in for the orbits where the usual sheets failed, where ρλ differs over tenfold between directions, or where the tensors at 0 and 295 K lie very far apart. In PBEsol, VASP with BoltzTraP2 repeated 131 cells of up to 8 atoms within a median 2.5% for equal paths and 5% for equal times, though a tenth were over about 20% off, and the worst 73%. The finer settings moved the mean transverse magnetoresistance at 100 T nm by a median 0.3% of itself and up to 20%, where it's over 0.001%. HSE06's k-mesh is twice as coarse as the others', and neither it nor the phonons' meshes were tested.", "lab_check": "Our Hall coefficients missed their lab check, which was fixed beforehand for equal paths. In 15 nonmagnetic compounds at room temperature, two of them silicides and none an aluminide, the main method's differed from the measured ones by a median 59%, with one sign wrong, and 5 of 14 elements' signs were wrong too. For equal times the compounds' differed by 57%, with no sign wrong. With the phonons' own scattering they differed by 39%, with no sign wrong, in the 14 that gave a value. Most of the measurements are of films or were read off figures, and three doubtful ones were left out. Other studies of three of our worst misses, which we looked for only afterwards, differ from those used by up to tenfold and lie nearer to ours, so these figures may overstate our errors up to twofold.", "series": ["Crystals in P4/mmm with 1 Zn and 1 X in the primitive cell: Hall coefficients", "Crystals in P4/mmm with 1 Pd and 1 X in the primitive cell: Hall coefficients"], "doubts": ["Some of these results are doubtful; see the notes after them."], "with_the_phonons'_scattering": {"method": "The linearised Boltzmann equation was solved at 295 K, at each functional's own 0 K lattice and without spin–orbit coupling, with harmonic phonons and their couplings from density-functional perturbation theory. It leaves out thermal expansion, anharmonicity, defects and all other scattering. The mean free path is ρλ over the resistivity, averaged over three axes.", "by_method": {"r²SCAN": {"Hall_coefficient_1e-10_m3_C": {"field along a": 0.145, "field along c": 1.29, "mean": 0.527}, "resistivity_uohm_cm": {"along a": 4.93, "along c": 2.63, "mean": 3.81}, "mean_free_path_nm": 29.0, "Hall_mobility_cm2_V_s": 14.0, "cell_lengths_A": [2.884, 2.884, 3.349]}, "PBEsol": {"Hall_coefficient_1e-10_m3_C": {"field along a": 0.099, "field along c": 1.4, "mean": 0.533}, "resistivity_uohm_cm": {"along a": 4.66, "along c": 2.47, "mean": 3.6}, "mean_free_path_nm": 30.6, "Hall_mobility_cm2_V_s": 15.0, "cell_lengths_A": [2.86, 2.86, 3.35]}, "RPBE": {"Hall_coefficient_1e-10_m3_C": {"field along a": 0.005, "field along c": 1.26, "mean": 0.424}, "resistivity_uohm_cm": {"along a": 5.5, "along c": 2.79, "mean": 4.16}, "mean_free_path_nm": 27.7, "Hall_mobility_cm2_V_s": 10.0, "cell_lengths_A": [2.938, 2.938, 3.45]}}, "the_resistivity's_lab_check": "This method missed its lab check. At room temperature the main method differed from the measured phonon-limited resistivities of 10 compounds by a factor of 1.6 on average (7 too low). Studies of one compound can differ by 70%. It differed from 16 less certain values, most of which include defects' resistance, by a factor of 1.9 on average (15 too low)."}, "Hall_coefficient_at_295_K_for_assumed_scattering_1e-10_m3_C": {"r²SCAN": {"equal_mean_free_paths": {"field along a": -0.406, "field along c": 0.685, "mean": -0.042}, "equal_relaxation_times": {"field along a": -0.179, "field along c": 1.19, "mean": 0.278}}, "PBEsol": {"equal_mean_free_paths": {"field along a": -0.404, "field along c": 0.732, "mean": -0.025}, "equal_relaxation_times": {"field along a": -0.166, "field along c": 1.24, "mean": 0.303}}, "LAK": {"equal_mean_free_paths": {"field along a": -0.427, "field along c": 0.572, "mean": -0.094}, "equal_relaxation_times": {"field along a": -0.149, "field along c": 1.13, "mean": 0.278}}, "HSE06": {"equal_mean_free_paths": {"field along a": -0.4, "field along c": 1.01, "mean": 0.071}, "equal_relaxation_times": {"field along a": -0.206, "field along c": 1.27, "mean": 0.287}}, "r²SCAN with spin–orbit coupling": {"equal_mean_free_paths": {"field along a": -0.417, "field along c": 0.712, "mean": -0.04}, "equal_relaxation_times": {"field along a": -0.186, "field along c": 1.22, "mean": 0.282}}}, "its_mean_for_equal_paths": {"sign": "The methods disagree on its sign.", "range_across_methods_1e-10_m3_C": 0.165, "as_percent_of_their_mean_size": 300.0, "equal_times_give_the_opposite_sign_in": ["LAK"]}, "by_band_in_r²SCAN_for_equal_paths": {"about": "The bands near the Fermi level, upwards in energy, but for those with next to no part. Two that a screw axis sticks together on a face of the zone count as one.", "bands": [{"percent_of_the_conductivity": 45.6, "part_of_the_mean_Hall_coefficient_1e-10_m3_C": 1.29}, {"percent_of_the_conductivity": 54.4, "part_of_the_mean_Hall_coefficient_1e-10_m3_C": -1.34}]}, "magnetoresistance": {"about": "The rise of the resistivity in a field, in % and to no finer than 0.001, for equal paths. It depends only on the field times the path. A mean is over fields and currents along x, y and z. These values have no lab check.", "transverse_mean": {"r²SCAN": {"100 T nm": 0.73, "1000 T nm": 20.0}, "PBEsol": {"100 T nm": 0.71, "1000 T nm": 20.0}, "LAK": {"100 T nm": 0.69, "1000 T nm": 20.0}, "HSE06": {"100 T nm": 0.71, "1000 T nm": 19.0}, "r²SCAN with spin–orbit coupling": {"100 T nm": 0.67, "1000 T nm": 20.0}}, "longitudinal_mean": {"r²SCAN": {"100 T nm": 0.12, "1000 T nm": 2.8}, "PBEsol": {"100 T nm": 0.11, "1000 T nm": 2.6}, "LAK": {"100 T nm": 0.12, "1000 T nm": 2.9}, "HSE06": {"100 T nm": 0.12, "1000 T nm": 2.7}, "r²SCAN with spin–orbit coupling": {"100 T nm": 0.12, "1000 T nm": 2.8}}, "in_r²SCAN_at_100_T_nm": {"field along x": {"current along x": 0.13, "current along y": 0.69, "current along z": 0.86}, "field along y": {"current along x": 0.69, "current along y": 0.13, "current along z": 0.86}, "field along z": {"current along x": 0.64, "current along y": 0.64, "current along z": 0.086}}}, "Fermi_surface": {"r²SCAN": {"rho_lambda_1e-16_ohm_m2": {"along a": 14.6, "along c": 7.26, "mean": 10.9}, "mean_speed_1e5_m_s": 12.3, "ballistic_conductance_1e15_S_m2": {"(001)": 0.923, "(100)": 0.626, "(110)": 0.535, "(101)": 0.7, "(111)": 0.662}}, "PBEsol": {"rho_lambda_1e-16_ohm_m2": {"along a": 14.8, "along c": 7.23, "mean": 11.0}, "mean_speed_1e5_m_s": 11.7, "ballistic_conductance_1e15_S_m2": {"(001)": 0.925, "(100)": 0.623, "(110)": 0.533, "(101)": 0.698, "(111)": 0.66}}, "LAK": {"rho_lambda_1e-16_ohm_m2": {"along a": 14.4, "along c": 7.35, "mean": 10.9}, "mean_speed_1e5_m_s": 12.4, "ballistic_conductance_1e15_S_m2": {"(001)": 0.916, "(100)": 0.631, "(110)": 0.539, "(101)": 0.701, "(111)": 0.666}}, "HSE06": {"rho_lambda_1e-16_ohm_m2": {"along a": 15.0, "along c": 7.26, "mean": 11.1}, "mean_speed_1e5_m_s": 14.1, "ballistic_conductance_1e15_S_m2": {"(001)": 0.918, "(100)": 0.612, "(110)": 0.521, "(101)": 0.693, "(111)": 0.655}}, "r²SCAN with spin–orbit coupling": {"rho_lambda_1e-16_ohm_m2": {"along a": 14.7, "along c": 7.28, "mean": 11.0}, "mean_speed_1e5_m_s": 12.2, "ballistic_conductance_1e15_S_m2": {"(001)": 0.92, "(100)": 0.623, "(110)": 0.534, "(101)": 0.699, "(111)": 0.661}}}, "at_0_K": {"Hall_coefficient_1e-10_m3_C": {"r²SCAN": {"equal_mean_free_paths": {"field along a": -0.405, "field along c": 0.691, "mean": -0.039}, "equal_relaxation_times": {"field along a": -0.181, "field along c": 1.19, "mean": 0.277}}}, "largest_change_of_a_component_with_finer_meshes_and_sheets_in_r²SCAN": {"equal_mean_free_paths": {"1e-10_m3_C": 0.001, "percent_of_the_largest_component": 0.1}, "equal_relaxation_times": {"1e-10_m3_C": 0.001, "percent_of_the_largest_component": 0.1}}}, "copper_calculated_likewise": {"Hall_coefficient_at_295_K_1e-10_m3_C": {"with_the_phonons'_scattering": {"r²SCAN": -0.399, "PBEsol": -0.389, "RPBE": -0.477}, "equal_mean_free_paths": {"r²SCAN": -0.357, "PBEsol": -0.358, "LAK": -0.35, "HSE06": -0.375}, "equal_relaxation_times": {"r²SCAN": -0.452, "PBEsol": -0.453, "LAK": -0.444, "HSE06": -0.472}}, "transverse_magnetoresistance_at_100_T_nm_percent": {"r²SCAN": 0.027, "PBEsol": 0.027, "LAK": 0.027, "HSE06": 0.028}}, "structure_in_r²SCAN": {"conventional_cell": {"lengths_A": [2.8838, 2.8838, 3.3491], "angles_deg": [90.0, 90.0, 90.0]}, "primitive_vectors_A": [[2.8838, 0.0, 0.0], [0.0, 2.8838, 0.0], [0.0, 0.0, 3.3491]], "fractional_sites": [["Pd", 0.0, 0.0, 0.0], ["Zn", 0.5, 0.5, 0.5]]}, "notes_on_the_results": {"doubts": ["The mean Hall coefficient's sign depends on the scattering: r²SCAN's for equal paths is the opposite of that for equal times and the phonons' own scattering in r²SCAN, PBEsol and RPBE, and so may be wrong.", "In r²SCAN its bands' parts of the mean Hall coefficient for equal paths nearly cancel, so unequal scattering could change even its sign.", "In r²SCAN its ρλ differs 2-fold between directions, so a polycrystal's Hall coefficient can lie far from this mean."]}, "run_times": ["r²SCAN relaxation of the crystal, with a search for lower electronic states, in our DFT code (2 atoms): 34 s on 32 vCPUs (Intel Xeon).", "r²SCAN Fermi sheets at 295 K, with their orbits in a magnetic field, in our DFT code (2 atoms): 54 s on 16 vCPUs (AMD EPYC).", "r²SCAN Fermi sheets at 0 K, with their orbits in a magnetic field, in our DFT code, 2 runs (2 atoms): 13 s each on 16 vCPUs (AMD EPYC 9R45, Intel Xeon).", "PBEsol Fermi sheets at 295 K, with their orbits in a magnetic field, in our DFT code (2 atoms): 37 s on 16 vCPUs (AMD EPYC).", "LAK Fermi sheets at 295 K, with their orbits in a magnetic field, in our DFT code (2 atoms): 68 s on 16 vCPUs (Intel Xeon).", "HSE06 Fermi sheets at 295 K, with their orbits in a magnetic field, in our DFT code (2 atoms): 78 s on 16 vCPUs (Intel Xeon).", "r²SCAN with spin–orbit coupling Fermi sheets at 295 K, with their orbits in a magnetic field, in our DFT code (2 atoms): 61 s on 16 vCPUs (Intel Xeon).", "r²SCAN phonons and their Hall coefficient, in our DFT code (2 atoms): 389 s on 32 vCPUs (AMD EPYC 9755).", "PBEsol relaxation of the crystal, with a search for lower electronic states, in our DFT code (2 atoms): 20 s on 32 vCPUs (AMD EPYC).", "PBEsol phonons and their Hall coefficient, in our DFT code (2 atoms): 219 s on 32 vCPUs (AMD EPYC).", "RPBE relaxation of the crystal, with a search for lower electronic states, in our DFT code (2 atoms): 29 s on 32 vCPUs (AMD EPYC 9755).", "RPBE phonons and their Hall coefficient, in our DFT code (2 atoms): 625 s on 32 vCPUs (AMD EPYC 9755)."]}